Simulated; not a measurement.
{"fragment": "MoH2Cp", "formula": "MoC5H7", "abbreviations": {"Cp": "cyclopentadienyl, C5H5"}, "face": "Mo(321)", "about": "Part of a network of reactions for the thermal atomic layer deposition of Mo on itself. The slab was cut from the crystal at rev-vdW-DF2's lattice (a = 3.149 Å), and is 8.2 Å thick, with its lowest 45% of atoms held. It has narrow (110) terraces, between close-packed steps. In rev-vdW-DF2's tests of this slab with Cl, CO and an adatom, a finer k-mesh than the energies' moved an energy of adsorption by up to 0.02 eV (0.9%), a wider cell (where the site was the same) by 0.010 eV (0.5%), and more held layers by 0.007 eV (0.4%), where the percentages are of those energies' mean size.", "method": "Plane-wave PAW DFT. rev-vdW-DF2 made the structures and vibrations, from starts that learned potentials proposed, and r²SCAN+rVV10, optB88-vdW and RPBE are single points on those structures. optB88-vdW is close kin to rev-vdW-DF2, so their agreement shows little, and RPBE has no dispersion, so it binds large fragments too weakly. A star marks what is adsorbed. Each fragment is alone in its cell on a clean face, where a film that grows is crowded and rough. Energies are electronic, with no zero-point energy unless they say so. The slab is Mo66, with its lowest 30 atoms held, in a cell of 1.11 nm² by 25 Å, with a dipole correction. Its k-mesh is 2×2 shifted for structures and 3×3 for energies, which are extrapolated from a Gaussian smearing of 0.2 eV. Each energy had a search for lower electronic states. rev-vdW-DF2's also tested for a magnet, and the other methods have spin only where it found one. Free molecules and solids were relaxed in rev-vdW-DF2 too, in cells and meshes of their own, and each method has one cutoff for them and the slab. Atoms count as bonded within 1.22 times the sum of their covalent radii plus 0.1 Å, and hollows of different stacking aren't told apart. Wavenumbers are with the slab held still, so by the reduced mass the stretch of a bond to one of its atoms is too low, by up to about half where that atom is much the lighter.", "search": "The learned potential PET-MAD relaxed 112 starts, which were made by docking it at random sites. It then tried 96 changes to the lowest. Another learned potential relaxed 144 more starts. DFT relaxed 6 of the proposed structures. Its state came from none of those searches' starts, but from a second search or a saddle's descent.", "known_errors": ["Against 9 binding energies of H, O and small molecules on Ru, Rh and Ir, derived from measurements, the mean absolute error was 0.33 eV (29% of the mean size) in rev-vdW-DF2, 0.49 (43%) in r²SCAN+rVV10, 0.33 (29%) in optB88-vdW and 0.29 (25%) in RPBE. In rev-vdW-DF2, all of them were too strong. RPBE's error is mostly that of NH₃ and two alkanes, which it binds too weakly or not at all. In rev-vdW-DF2, 7 differences between them of over 0.2 eV (0.61 on average) were 25% off, and 100% had the right sign. So rev-vdW-DF2 missed our pass mark (0.2 eV and 25%, with differences under 50% off and 85% right in sign). Trends between faces are barely tested. No measured case had a halogen, a precursor or a large ligand, or was on Mo or a compound.", "In all 26 whole reactions that were checked against tabulated enthalpies (of metal halides, carbonyls and RuO₄), all four methods put the way from the gaseous precursor to the film too far uphill, by a mean 1.6 to 1.9 eV a molecule (47% to 57% of the mean size). Their spread doesn't show this error, and how it's shared among the steps is unknown.", "A random 75 early fragments were searched again, about three times as hard and from another seed. In rev-vdW-DF2 that found a state over 0.1 eV lower (3% of a mean formation energy) in 6 of them, by at most 0.8 eV. The larger ones among them had had about 50 to 65 starts on PET-MAD, where later ones have 112."], "first_starts_that_became_something_else_on_PET-MAD": {"MoH2(cyclo[CCHCHCHCH])* + H*": 5, "MoH3(cyclo[CCCHCHCH])* + H*": 2, "MoH(Cp)* + H*": 1, "MoH2(cyclo[CCCHCHCH])* + 2 H*": 1, "others": 1}, "formation_energy_eV": {"reaction": "Mo(solid) + 5 CH4(g) → MoH2(Cp)* + 6.5 H2(g)", "rev-vdW-DF2": 2.45, "r²SCAN+rVV10": 2.72, "optB88-vdW": 2.75, "RPBE": 4.76, "range": "2.31 eV, 73% of their mean size (0.30 eV without RPBE)", "signs": "agree"}, "in_rev-vdW-DF2": {"bonded": "Mo to 6 Mo; C to 1 Mo (×2); C to 3 Mo (×2); H to 1 Mo (×3); H to 2 Mo", "bonds_to_the_slab_Å": {"Mo1–Mo(s)": [2.51, 2.68, 2.74, 2.93, 3.01, 3.07], "C2–Mo(s)": [2.31], "C4–Mo(s)": [2.36, 2.39, 2.47], "H5–Mo(s)": [2.12], "C6–Mo(s)": [2.34, 2.39, 2.43], "H7–Mo(s)": [2.12], "C8–Mo(s)": [2.24], "H12–Mo(s)": [1.93, 2.08], "H13–Mo(s)": [1.89]}, "own_bonds_Å": {"Mo1–C2": 2.46, "C2–C4": 1.52, "C4–C6": 1.54, "Mo1–C8": 2.49, "C6–C8": 1.52, "Mo1–C10": 2.15, "C2–C10": 1.46, "C8–C10": 1.45, "Mo1–H12": 1.95, "Mo1–H13": 1.91}, "bader_charge_e": -1.64, "bader_charges_e": {"Mo1": 0.65, "C2": -0.28, "C4": -0.4, "C6": -0.39, "C8": -0.28, "C10": -0.2}, "work_function_eV": {"clean": 4.45, "with_it": 4.06}, "d_band_centre_of_the_bonded_atoms_when_clean_eV": -0.2, "largest_move_of_a_slab_atom_Å": 0.14, "wavenumbers_cm-1": "131 137 179 200 235 250 269 289 383 435 513 548 659 686 693 706 784 811 825 846 912 923 982 999 1014 1042 1073 1129 1132 1185 1203 1260 1271 1273 2518 2546 2950 2990 3071", "poses_and_their_eV_above_it_on_the_structures_mesh": [["Mo to 6 Mo; C to 1 Mo (×2); C to 3 Mo (×2); H to 1 Mo (×3); H to 2 Mo", 0.0], ["Mo to 6 Mo; C to 1 Mo; H to 2 Mo (×2)", 0.29], ["Mo to 6 Mo; C to 1 Mo; H to 2 Mo; H to 1 Mo", 0.38], ["Mo to 6 Mo; C to 1 Mo; H to 1 Mo (×3)", 0.38], ["Mo to 6 Mo; H to 2 Mo (×2)", 0.44], ["Mo to 6 Mo; C to 2 Mo (×2); H to 1 Mo; H to 2 Mo (×2)", 0.75]], "structure_Å": "Mo1 0.00 0.00 0.85; C2 -0.57 2.29 1.56; H3 0.12 3.03 1.97; C4 -1.79 2.78 0.78; H5 -2.15 3.77 1.21; C6 -2.86 1.69 1.01; H7 -3.74 2.16 1.55; C8 -2.18 0.64 1.87; H9 -2.79 -0.03 2.50; C10 -0.93 1.16 2.40; H11 -0.61 1.03 3.44; H12 1.73 -0.76 0.39; H13 -0.30 -1.66 1.75; Mo(s) 1.24 -1.65 -1.43; Mo(s) -0.81 0.22 -1.52; Mo(s) 0.15 2.63 -0.61; Mo(s) 2.14 0.80 -0.67; Mo(s) -2.77 -0.49 0.03; Mo(s) -0.76 -2.45 0.09; Mo(s) -2.78 2.13 -1.38; Mo(s) -1.80 4.61 -0.70; Mo(s) -4.95 1.35 0.00"}, "run_times": ["a search for a fragment's poses with the learned potential PET-MAD (79 atoms): 582 s on 16 vCPUs (AMD EPYC).", "relaxations with a learned potential, and not DFT (79 atoms): 25 s on one shared H100.", "rev-vdW-DF2 relaxation of a slab, 7 runs (66 to 79 atoms): 29 to 627 s each on 16 vCPUs (AMD EPYC, Intel Xeon).", "rev-vdW-DF2 single point on a slab, with a search for lower electronic states, 3 runs (66 to 79 atoms): 16 to 413 s each on 16 vCPUs (AMD EPYC, Intel Xeon).", "r²SCAN+rVV10 single point on a slab, with a search for lower electronic states, 2 runs (66 to 79 atoms): 117 to 163 s each on 16 vCPUs (AMD EPYC).", "optB88-vdW single point on a slab, with a search for lower electronic states, 2 runs (66 to 79 atoms): 36 to 115 s each on 16 vCPUs (AMD EPYC, Intel Xeon).", "RPBE single point on a slab, with a search for lower electronic states, 2 runs (66 to 79 atoms): 34 to 72 s each on 16 vCPUs (AMD EPYC, Intel Xeon).", "rev-vdW-DF2 force constants of an adsorbate by finite differences in the DFT code, 3 runs (79 atoms): 326 to 1,352 s each on 16 vCPUs (AMD EPYC, Intel Xeon)."]}